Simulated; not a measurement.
{"material": "amorphous SiO₂/largely crystalline HfO₂ with an oxide layer of 75% Mo and 25% Pb", "family": "dipole layers between amorphous silica and largely crystalline hafnia", "design": {"dopant": "Mo", "codopant": "Pb", "share": 25}, "added_cations_1e14_per_cm2": {"Mo": 5.44, "Pb": 1.81}, "method": "Learned potentials made this structure. NEP89 quenched the two films, and PET-MAD relaxed them, and then, with every mass set to 25 u, melted the middle of the stack at 5000 K, held it at 3200 K for 4.5 ps, cooled it to 1400 K in 9 ps and then to 100 K, and relaxed it. r²SCAN at 500 eV (PAW, Γ point, dipole correction) then relaxed it for up to 12 steps, towards 0.12 eV/Å. Atoms tagged 0 stayed where the potentials put them, and those tagged 2 moved as one body. The undoped stacks' and crystalline oxides' values were calculated beforehand in the DFT code, with the same PAW files. A threshold shift is the vacuum step of a blank, which is the same stack with a layer of HfO₂, less this stack's.", "check_against_measurements": "This method missed its check: for six elements, differences between mean shifts were 0.32 V off, where 0.25 was allowed and predicting no change gives 0.44. That supports a large change's direction, and not its size. The other quantities are unchecked. No measured shift was compared for Mo. No measured shift was compared for Pb.", "limits": "There is no silicon channel, gate metal or fixed charge, and the layer was put at the interface by hand. The potentials have no explicit long-range electrostatics. PET-MAD's energies favour large dipoles more than r²SCAN's do, so it probably exaggerates differences between layers. The slab's free faces can set its gap. The melt's height is fixed by an assumed volume for each oxide, which the added thickness mostly repeats.", "note": "This is one small glass. Its step scatters from glass to glass by 0.6 to 1.2 V, depending on the layer, so only the mean of many is a prediction. A state's shares are as the DFT code divides it among the atoms, and another division would give other shares.", "zero_of_the_shifts": "The blank only adds HfO₂ to HfO₂, which should shift nothing, yet its vacuum step lies 0.26 ± 0.05 V from that of the stack with no layer, for an unknown cause. So the zero of these shifts is unsure by about that much, and those from the blank were mostly more negative than the measured ones.", "threshold_shift_of_all_cells_V": {"mean": -0.467, "standard_error": 0.072, "cells": 124, "mean_from_the_stack_with_no_layer": -0.209}, "r2SCAN": {"vacuum_step_hafnia_less_silica_eV": -1.041, "slab_gap_eV": 2.707, "highest_filled_state_shares": {"Si": 0.03, "O": 0.91, "Hf": 0.0, "Mo": 0.0, "Pb": 0.06}, "lowest_empty_state_shares": {"Si": 0.0, "O": 0.37, "Hf": 0.05, "Mo": 0.59, "Pb": 0.0}, "threshold_shift_V": -1.264, "largest_force_left_eV_per_angstrom": 1.014, "dopants": {"Mo": {"effective_coordination_number": 3.91, "oxygen_bond_angstrom": 1.786, "share_of_its_oxygens_on_Si": 0.27, "share_of_its_oxygens_on_Hf": 0.46}, "Pb": {"effective_coordination_number": 2.21, "oxygen_bond_angstrom": 2.268, "share_of_its_oxygens_on_Si": 0.8, "share_of_its_oxygens_on_Hf": 0.2}}, "Si_O_Si_bridges": 43, "oxygens_on_one_Si": 11, "O_O_bonds": 0}, "structure_from_the_learned_potentials": {"cell_angstrom": [10.5, 10.5, 31.0], "elements": "Si O Si Si Si O O Si O O Si O O O O O Si O Si O O O O Si O Si Si O O O O Si O O O Si Si Si O O O Si Si Si Si O Si O O O O O O Si O O Si O O O O O O O O O Si O O Si O O Hf Hf O O O O Hf O Hf O O O O O O O Hf O O O O Hf Hf O O O Hf Hf O O Hf Hf O O O Hf O O O O O O O Hf Hf O Hf O O O O O O O O Hf O Hf O Hf Hf O O Hf O Hf O Hf O Hf Hf O O O O O Mo Pb O O Pb O O Mo O O Mo Mo Mo Mo O O O O O O O O O O", "tags": "0001010000011000011101010110001101000011101101101010110000110100111010112122212111221112112122221221222122112211222122111122111212112112212211111111111111111111111111111111", "positions_angstrom": [[4.517, 4.554, 6.421], [3.075, 4.313, 7.115], [4.161, 9.939, 6.438], [9.086, 4.738, 11.58], [8.043, 7.101, 6.504], [4.382, 0.841, 10.421], [4.951, 3.144, 5.765], [3.866, 0.668, 8.919], [1.1, 3.578, 8.781], [8.564, 9.489, 8.87], [5.426, 1.963, 6.782], [9.304, 9.673, 11.459], [0.283, 10.251, 13.639], [9.339, 2.092, 8.51], [1.422, 2.11, 6.674], [8.844, 5.83, 5.908], [1.598, 0.598, 7.255], [8.008, 4.154, 12.552], [5.55, 0.475, 11.485], [7.253, 8.179, 10.704], [9.036, 8.365, 6.566], [5.57, 1.616, 12.628], [6.899, 2.22, 7.347], [5.033, 2.864, 13.609], [2.257, 0.732, 8.733], [7.024, 6.61, 10.945], [8.048, 9.547, 10.431], [7.51, 6.721, 8.002], [4.508, 1.939, 8.136], [8.569, 0.456, 6.613], [1.094, 8.394, 11.899], [10.275, 9.059, 12.606], [5.689, 4.797, 7.528], [6.302, 6.284, 14.854], [2.621, 10.382, 6.219], [6.006, 6.187, 8.3], [9.541, 4.578, 6.623], [8.461, 1.982, 7.128], [6.589, 6.254, 12.44], [5.863, 6.112, 9.897], [3.177, 6.838, 11.995], [9.264, 9.726, 7.403], [7.146, 5.223, 13.644], [6.094, 6.197, 16.465], [1.624, 3.633, 7.228], [0.994, 1.428, 17.34], [1.749, 10.207, 14.314], [5.227, 0.574, 5.967], [8.439, 5.865, 10.597], [0.638, 4.596, 6.364], [6.141, 3.972, 14.03], [5.017, 7.252, 7.58], [2.771, 9.988, 13.082], [9.994, 6.32, 13.851], [9.304, 4.631, 8.257], [4.519, 5.859, 5.43], [5.155, 7.275, 5.953], [0.322, 10.137, 7.447], [10.19, 3.554, 18.148], [9.584, 7.868, 13.445], [6.736, 7.377, 5.569], [9.043, 1.457, 16.496], [4.384, 8.617, 5.532], [4.37, 9.854, 8.078], [10.32, 5.566, 12.327], [9.831, 3.597, 10.708], [3.964, 0.983, 15.753], [8.979, 3.137, 6.106], [4.769, 2.161, 15.083], [10.008, 3.449, 9.142], [6.991, 0.258, 10.743], [3.694, 3.571, 13.103], [3.658, 2.955, 24.049], [2.182, 6.459, 21.385], [8.901, 1.544, 23.564], [3.66, 1.583, 25.524], [1.911, 4.073, 23.747], [3.603, 0.113, 21.646], [0.159, 2.958, 24.045], [6.944, 2.525, 21.974], [5.191, 3.722, 21.18], [8.613, 5.662, 14.365], [5.407, 1.544, 23.563], [3.656, 6.842, 25.495], [0.179, 0.361, 21.614], [10.493, 8.198, 21.889], [5.164, 1.944, 20.19], [1.913, 9.33, 23.735], [5.441, 6.89, 21.255], [6.709, 5.234, 21.128], [7.159, 4.403, 25.568], [0.276, 5.623, 21.678], [3.655, 4.4, 25.57], [0.162, 8.213, 24.016], [5.407, 5.551, 25.133], [8.907, 4.07, 23.753], [5.182, 4.477, 19.261], [3.664, 9.639, 25.554], [8.911, 0.288, 25.141], [0.236, 9.504, 20.16], [5.406, 4.071, 23.758], [0.161, 4.403, 25.562], [7.161, 8.209, 24.02], [3.587, 5.477, 18.469], [0.158, 6.843, 25.487], [5.404, 6.798, 23.541], [3.542, 2.808, 22.002], [9.059, 6.885, 21.421], [5.416, 9.327, 23.738], [1.911, 6.802, 23.537], [0.842, 6.149, 14.646], [1.722, 8.082, 20.147], [7.156, 1.585, 25.525], [0.163, 9.64, 25.554], [0.16, 1.584, 25.515], [8.922, 1.626, 21.384], [3.663, 8.21, 24.017], [7.156, 6.843, 25.496], [7.417, 4.702, 19.151], [3.671, 7.98, 21.901], [9.119, 5.695, 19.748], [2.094, 6.699, 17.345], [8.903, 6.799, 23.538], [7.165, 9.64, 25.559], [7.212, 7.857, 21.903], [3.995, 5.408, 21.606], [7.538, 0.076, 21.042], [1.91, 5.551, 25.126], [7.23, 9.848, 18.196], [7.156, 2.957, 24.051], [0.227, 2.854, 21.855], [5.614, 0.73, 21.577], [8.908, 5.551, 25.128], [1.921, 5.256, 19.739], [9.514, 0.853, 19.372], [5.414, 0.289, 25.142], [1.914, 1.546, 23.562], [0.135, 4.217, 20.208], [8.911, 9.328, 23.736], [1.914, 0.289, 25.14], [8.987, 8.468, 19.926], [2.012, 1.433, 21.472], [3.43, 9.175, 20.115], [1.765, 8.927, 15.371], [5.063, 9.457, 11.987], [2.633, 3.714, 17.528], [6.93, 9.037, 14.053], [3.048, 8.881, 10.304], [2.314, 2.096, 18.133], [3.084, 5.445, 14.306], [2.003, 0.162, 19.707], [3.198, 9.13, 17.918], [1.286, 6.544, 10.686], [2.436, 0.909, 15.144], [5.995, 7.852, 16.667], [5.614, 8.54, 14.968], [4.76, 10.086, 15.573], [7.434, 2.866, 18.156], [7.223, 9.05, 19.665], [9.071, 2.136, 18.03], [3.378, 8.636, 11.943], [1.814, 8.406, 17.133], [7.219, 5.528, 17.376], [4.08, 7.113, 19.586], [8.754, 3.261, 20.255], [6.658, 7.358, 19.438], [5.456, 9.414, 20.4], [4.602, 5.642, 16.77], [0.392, 8.976, 17.972], [1.775, 2.674, 19.824], [4.288, 7.903, 14.005], [3.783, 1.232, 17.387]]}, "structure_after_r2SCAN": {"cell_angstrom": [10.5, 10.5, 31.0], "elements": "Si O Si Si Si O O Si O O Si O O O O O Si O Si O O O O Si O Si Si O O O O Si O O O Si Si Si O O O Si Si Si Si O Si O O O O O O Si O O Si O O O O O O O O O Si O O Si O O Hf Hf O O O O Hf O Hf O O O O O O O Hf O O O O Hf Hf O O O Hf Hf O O Hf Hf O O O Hf O O O O O O O Hf Hf O Hf O O O O O O O O Hf O Hf O Hf Hf O O Hf O Hf O Hf O Hf Hf O O O O O Mo Pb O O Pb O O Mo O O Mo Mo Mo Mo O O O O O O O O O O", "tags": "0001010000011000011101010110001101000011101101101010110000110100111010112122212111221112112122221221222122112211222122111122111212112112212211111111111111111111111111111111", "positions_angstrom": [[4.517, 4.554, 6.421], [3.075, 4.313, 7.115], [4.161, 9.939, 6.438], [9.085, 4.588, 11.702], [8.043, 7.101, 6.504], [4.332, 0.737, 10.441], [4.951, 3.144, 5.765], [3.866, 0.668, 8.919], [1.1, 3.578, 8.781], [8.564, 9.489, 8.87], [5.426, 1.963, 6.782], [9.243, 9.632, 11.414], [0.179, 10.085, 13.569], [9.339, 2.092, 8.51], [1.422, 2.11, 6.674], [8.844, 5.83, 5.908], [1.598, 0.598, 7.255], [7.988, 3.913, 12.585], [5.434, 0.166, 11.483], [7.318, 8.006, 10.744], [9.036, 8.365, 6.566], [5.476, 1.131, 12.771], [6.899, 2.22, 7.347], [5.035, 2.386, 13.768], [2.257, 0.732, 8.733], [7.002, 6.447, 10.986], [8.002, 9.423, 10.407], [7.51, 6.721, 8.002], [4.508, 1.939, 8.136], [8.569, 0.456, 6.613], [0.918, 8.161, 11.89], [10.134, 8.929, 12.558], [5.689, 4.797, 7.528], [5.795, 5.679, 14.696], [2.621, 10.382, 6.219], [6.006, 6.187, 8.3], [9.541, 4.578, 6.623], [8.461, 1.982, 7.128], [6.462, 5.914, 12.391], [5.856, 6.05, 9.884], [2.966, 6.586, 11.704], [9.264, 9.726, 7.403], [6.952, 4.864, 13.624], [5.462, 5.477, 16.272], [1.624, 3.633, 7.228], [0.471, 0.505, 16.988], [1.634, 9.884, 14.238], [5.227, 0.574, 5.967], [8.44, 5.71, 10.706], [0.638, 4.596, 6.364], [6.223, 3.433, 14.051], [5.017, 7.252, 7.58], [2.67, 9.7, 12.999], [9.632, 6.309, 13.949], [9.304, 4.631, 8.257], [4.519, 5.859, 5.43], [5.155, 7.275, 5.953], [0.322, 10.137, 7.447], [9.502, 2.6, 17.867], [9.304, 7.773, 13.328], [6.736, 7.377, 5.569], [8.375, 0.492, 16.265], [4.384, 8.617, 5.532], [4.37, 9.854, 8.078], [10.222, 5.423, 12.582], [9.898, 3.576, 10.728], [3.765, 0.521, 15.754], [8.979, 3.137, 6.106], [4.694, 1.707, 15.239], [10.008, 3.449, 9.142], [6.867, 0.047, 10.706], [3.762, 3.188, 13.219], [2.866, 2.058, 23.776], [1.412, 5.581, 21.123], [8.109, 0.647, 23.291], [2.868, 0.686, 25.251], [1.119, 3.176, 23.474], [2.815, -0.776, 21.357], [-0.633, 2.061, 23.772], [6.162, 1.649, 21.705], [4.42, 2.85, 20.924], [8.279, 5.57, 14.396], [4.614, 0.647, 23.29], [2.864, 5.946, 25.222], [-0.602, -0.54, 21.332], [9.695, 7.302, 21.623], [4.394, 1.086, 19.933], [1.121, 8.432, 23.462], [4.674, 6.011, 21.0], [5.954, 4.353, 20.882], [6.366, 3.506, 25.295], [-0.492, 4.733, 21.387], [2.863, 3.504, 25.297], [-0.631, 7.316, 23.743], [4.614, 4.654, 24.86], [8.115, 3.173, 23.48], [4.464, 3.622, 18.98], [2.872, 8.742, 25.281], [8.119, -0.609, 24.868], [-0.525, 8.608, 19.86], [4.614, 3.174, 23.485], [-0.632, 3.506, 25.289], [6.369, 7.312, 23.747], [2.827, 4.637, 18.174], [-0.634, 5.946, 25.214], [4.612, 5.901, 23.268], [2.764, 1.914, 21.733], [8.274, 5.986, 21.148], [4.624, 8.43, 23.465], [1.118, 5.906, 23.264], [0.252, 6.344, 15.082], [0.95, 7.194, 19.91], [6.364, 0.688, 25.252], [-0.63, 8.743, 25.281], [-0.632, 0.687, 25.242], [8.156, 0.725, 21.107], [2.87, 7.313, 23.744], [6.364, 5.946, 25.223], [6.643, 3.785, 18.879], [2.9, 7.093, 21.625], [8.349, 4.778, 19.488], [1.529, 5.861, 17.146], [8.11, 5.902, 23.265], [6.373, 8.743, 25.286], [6.439, 6.998, 21.63], [3.224, 4.522, 21.33], [6.764, -0.811, 20.814], [1.118, 4.654, 24.853], [6.495, 9.042, 18.01], [6.364, 2.06, 23.778], [-0.55, 1.964, 21.562], [4.81, -0.155, 21.311], [8.116, 4.654, 24.855], [1.194, 4.357, 19.473], [8.75, -0.061, 19.107], [4.621, -0.608, 24.869], [1.122, 0.649, 23.289], [-0.61, 3.329, 19.925], [8.119, 8.431, 23.463], [1.122, -0.608, 24.867], [8.23, 7.561, 19.64], [1.24, 0.527, 21.189], [2.664, 8.277, 19.768], [1.562, 8.583, 15.171], [4.934, 9.119, 11.812], [1.939, 2.88, 17.225], [6.671, 8.381, 14.167], [2.841, 8.8, 10.22], [1.693, 1.259, 17.85], [2.893, 4.931, 14.113], [1.223, -0.737, 19.431], [2.422, 8.247, 17.628], [1.013, 6.412, 10.591], [2.308, 0.637, 15.009], [5.337, 7.105, 16.567], [5.24, 8.0, 14.943], [4.505, 9.611, 15.482], [6.709, 1.998, 17.808], [6.465, 8.177, 19.449], [8.336, 1.229, 17.772], [3.202, 8.38, 11.814], [1.088, 7.527, 16.687], [6.543, 4.735, 17.167], [3.34, 6.233, 19.327], [7.996, 2.337, 19.942], [5.871, 6.503, 19.192], [4.674, 8.56, 20.126], [3.956, 4.885, 16.428], [-0.285, 8.086, 17.6], [1.058, 1.774, 19.524], [4.021, 7.465, 13.805], [3.338, 0.53, 17.344]]}, "run_times": ["melt and quench of 2 cells with the learned potential PET-MAD, 64 runs (172 atoms): 2,298 to 9,386 s each on 4 vCPUs (AMD EPYC, Intel Xeon).", "r²SCAN relaxation, 128 runs (172 atoms): 112 to 1,208 s each on 16 vCPUs (AMD EPYC, Intel Xeon).", "HSE06 single point, 4 runs (172 atoms): 526 to 946 s each on 16 vCPUs (AMD EPYC, Intel Xeon)."]}